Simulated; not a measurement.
{"formula": "GdScGe2O7", "space_group": "C2", "property": "band gap and magnetic moments under pressure", "method": {"name": "r²SCAN, from cells of slightly less and more volume with the shape and atoms relaxed, at 0 K", "program": "dft", "known_error": "In our tests of r²SCAN on nine mostly stiff crystals without moments, the gap's dE/d ln V was on average 1.0 eV from the measured one and its dE/dP 7 meV per GPa, though a soft crystal's error per GPa can be many times that, and those tests say nothing of a magnet's slopes."}, "notes": ["The remaining notes are on the crystal's structure and ground state.", "The gap in r²SCAN is typically 20 to 30% too narrow, by our tests.", "r²SCAN can choose the wrong magnetic order, or give one to a crystal that really has none."], "caution": "Some of these results are doubtful; see the notes after them.", "values": {"gap_slope_with_pressure_meV_per_GPa": null, "gap_slope_with_log_volume_eV": null, "least_direct_gap_slope_with_log_volume_eV": null, "log_moment_slope_with_log_volume": 0.01, "hydrostatic_bulk_modulus_GPa": 124}, "structure": {"cell": {"a": 6.894, "b": 8.835, "c": 4.876, "beta": 101.05}, "sites": [["Gd", "2a", 0, 0, 0], ["Sc", "2a", 0, 0.6048, 0], ["Ge", "4c", 0.2267, 0.2877, 0.4167], ["O", "2b", 0, 0.2246, 0.5], ["O", "4c", 0.1056, 0.7955, 0.2681], ["O", "4c", 0.2095, 0.454, 0.2203], ["O", "4c", 0.2336, 0.6333, 0.7908]], "relaxed_in": "r²SCAN", "starting_structure": "a calculated one from the Alexandria database"}, "ground_state": {"method": "r²SCAN", "program": "dft", "energy_above_hull_meV_per_atom": 3, "band_gap_eV": 4.63, "magnetic_order": "ferromagnetic", "kind_of_order_is_decided_in_this_method": false}, "notes_on_the_results": {"notes": ["With 2% less and more volume (steps of 0.02 in ln V), and the shape and atoms relaxed, in the same magnetic order, the pressure changes by +2.49 and −2.46 GPa, which is a bulk modulus of 124 GPa. Each 1% of volume changes a by 0.14%, b by 0.58% and c by 0.34%, and the angles too.", "The r²SCAN gap changes by +31 meV when squeezed and by −48 meV when stretched. Those make no single slope. The squeezed side alone gives a dE/d ln V of −1.56 eV and the stretched side −2.41, and neither counts as a result.", "The least direct gap changes by +31 meV when squeezed and by −48 meV when stretched. Those make no single slope. The squeezed side alone gives a dE/d ln V of −1.56 eV and the stretched side −2.41, and neither counts as a result.", "The integral of the spin density's size, which is 0.64 μB per atom, changes by −0.02% when squeezed and by +0.02% when stretched, so d ln m/d ln V is 0.01. The net moment doesn't change.", "The remaining notes are on the crystal's structure and ground state.", "The magnetic order is undecided, since the lowest states are too close to rank with confidence.", "The gap depends on the order: in r²SCAN and on the same k-points, another state, with opposed spins and no net moment, has a gap that is 0.06 eV wider."]}, "run_times": {"this_property": ["r²SCAN relaxation in a fixed cell, 7 runs (11 atoms, 288 k-points, spin-polarised): from 24 s to 2.1 min (both of those: 5 steps) on 16 vCPUs, summing to 8.2 min.", "r²SCAN single point with band energies, 3 runs (11 atoms, 288 k-points, bands at 74 k-points, spin-polarised): 10 to 46 s each on 16 vCPUs, summing to 67 s.", "Together these used 2.5 vCPU-hours."]}}